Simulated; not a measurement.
{"step": "SiCl2OCH3* → SiClOCH3* + Cl*", "face": "NbSi₂(10-12)", "about": "Part of a network of reactions for the thermal atomic layer deposition of NbSi2 on itself. The slab was cut from the crystal at rev-vdW-DF2's lattice (a = 4.810, c = 6.607 Å), and is 7.6 Å thick, with its lowest 52% of atoms held and Si outermost. In rev-vdW-DF2 it had the lowest surface energy, by only 1 to 3%, of 24 endings of 6 low-index faces that aren't polar, each in its smallest cell, at chemical potentials midway between those of the film's equilibria with its two neighbouring solids. In rev-vdW-DF2's tests of this slab with Cl, CO and an adatom, a finer k-mesh than the energies' moved an energy of adsorption by up to 0.006 eV (0.5%), a wider cell (where the site was the same) by 0.01 eV (1.0%), and more held layers by 0.03 eV (2.5%), where the percentages are of those energies' mean size.", "method": "Plane-wave PAW DFT in our DFT code. rev-vdW-DF2 made the structures and vibrations, from starts that learned potentials proposed, and r²SCAN+rVV10, optB88-vdW and RPBE are single points on those structures. optB88-vdW is close kin to rev-vdW-DF2, so their agreement shows little, and RPBE has no dispersion, so it binds large fragments too weakly. A star marks what is adsorbed. Each fragment is alone in its cell on a clean face, where a film that grows is crowded and rough. Energies are electronic, with no zero-point energy unless they say so. The slab is Nb27Si60, with its lowest 45 atoms held, in a cell of 1.53 nm² by 25 Å, with a dipole correction. Its k-mesh is 2×2 shifted for structures and 3×3 shifted for energies, which are extrapolated from a Gaussian smearing of 0.2 eV. Each energy had a search for lower electronic states. rev-vdW-DF2's also tested for a magnet, and the other methods have spin only where it found one. Wavenumbers are with the slab held still, so by the reduced mass the stretch of a bond to one of its atoms is too low, by up to about half where that atom is much the lighter. Reactants and products are each at their lowest found, and apart, from runs that aren't among those timed here. Atoms count as bonded within 1.22 times the sum of their covalent radii plus 0.1 Å, and hollows of different stacking aren't told apart.", "search": "The learned potential PET-MAD began 18 scans and 40 guesses with the bonds half made, and refined the lowest, which it also tried at 24 other places. Another learned potential climbed from 32 copies of the lowest tops. DFT tried 4 of the lowest paths, and a lower one may exist. Moves between sites and conformers are taken to be faster than the step. One calculator jumped between all these structures, which is the likely cause of any warning on its trajectory's energy.", "known_errors": ["Against 15 barriers of small molecules on Ru, Rh, Ir and NiAl, derived from measurements (three are those of functionals that match molecular beams, one of them RPBE), the mean absolute error was 0.41 eV (46% of the mean size) in rev-vdW-DF2, 0.50 (55%) in r²SCAN+rVV10, 0.35 (39%) in optB88-vdW and 0.16 (18%) in RPBE. On average rev-vdW-DF2 put the 7 from the gas 0.56 eV (77%) too low, the 5 splittings on the surface 0.29 eV (31%) too low and the 3 recombinations 0.28 eV (22%) too high. In rev-vdW-DF2, 29 differences between them of over 0.2 eV (0.87 on average) were 58% off, and 86% had the right sign. So rev-vdW-DF2 missed our pass mark (0.2 eV and 25%, with differences under 50% off and 85% right in sign). RPBE met it. Trends between faces are barely tested. No measured case had a halogen, a precursor or a large ligand, or was on Mo or a silicide.", "A random 162 steps were searched again on PET-MAD alone, about three times as hard and from another seed. In rev-vdW-DF2 its top was over 0.1 eV lower (about 14% of a typical barrier) in 24, and that much higher in 11. Only 10 of the lower ones were converged saddles that lead to the products, and those were at most 0.5 eV lower.", "As a test of the program alone, VASP made r²SCAN+rVV10 single points on the same structures for 1099 steps of smaller fragments without spin. Its barriers differed from our DFT code's by a mean 0.004 eV (0.6% of their mean size), and by at most 0.03."], "outcome": "The top is a saddle that was converged on DFT's forces, with a negative curvature along its mode. DFT relaxations from its two sides gave the structures before and after it. Those could stop at 0.05 eV/Å, so either may be a shelf and no true minimum.", "top_above_the_reactants_eV": {"rev-vdW-DF2": 0.41, "r²SCAN+rVV10": 0.52, "optB88-vdW": 0.39, "RPBE": 0.75, "range": "0.36 eV, 70% of their mean size (0.13 eV without RPBE)"}, "reaction_energy_eV": {"rev-vdW-DF2": -0.15, "r²SCAN+rVV10": -0.13, "optB88-vdW": -0.09, "RPBE": 0.08, "range": "0.23 eV, 204% of their mean size (0.06 eV without RPBE)", "signs": "differ, but only by RPBE's"}, "rates": {"about": "By transition-state theory, at kT/h over the highest in free energy of the top and the two sides, with no tunnelling, diffusion or count of equivalent paths. Where two fragments meet, a constant is per site, and is to be multiplied by both coverages. The adsorbate's atoms vibrate harmonically on a rigid slab, with imaginary modes and those under 50 cm⁻¹ raised to that, which understates the entropy of what is loosely bound.", "°C": [200, 300, 400], "forward": {"rev-vdW-DF2_zero_point_change_to_the_top_eV": 0.0, "rev-vdW-DF2_prefactor_over_the_top_at_300_°C_per_s": "6.3e+11", "log10_rate_constant_per_s": {"rev-vdW-DF2": [7.4, 8.2, 8.7], "r²SCAN+rVV10": [6.3, 7.3, 7.9], "optB88-vdW": [7.7, 8.4, 8.9], "RPBE": [3.9, 5.3, 6.2], "range": [3.8, 3.1, 2.7], "range_without_RPBE": [1.4, 1.1, 1.0]}}, "backward": {"rev-vdW-DF2_zero_point_change_to_the_top_eV": 0.0, "rev-vdW-DF2_prefactor_over_the_top_at_300_°C_per_s": "1.4e+12", "log10_rate_constant_per_s": {"rev-vdW-DF2": [6.2, 7.2, 7.9], "r²SCAN+rVV10": [5.2, 6.4, 7.3], "optB88-vdW": [7.1, 8.0, 8.6], "RPBE": [5.1, 6.3, 7.2], "range": [2.0, 1.7, 1.4], "range_without_RPBE": [1.9, 1.6, 1.3]}}}, "in_rev-vdW-DF2": {"apart": {"SiCl2OCH3*": "O to 1 Si; Si to 1 Nb and 1 Si", "SiClOCH3*": "O to 1 Nb; Si to 2 Nb and 1 Si", "Cl*": "Cl to 1 Nb and 1 Si"}, "along_the_path": {"before": {"eV_against_the_top_on_the_structures_mesh": -0.05, "parting_Si6–Cl7_Å": 2.18, "bonded": "O to 1 Nb; Si to 2 Nb and 1 Si"}, "top": {"eV_against_the_top_on_the_structures_mesh": 0.0, "parting_Si6–Cl7_Å": 2.53, "bonded": "O to 1 Nb; Si to 2 Nb and 1 Si; Cl to 1 Si"}, "after": {"eV_against_the_top_on_the_structures_mesh": -0.14, "parting_Si6–Cl7_Å": 3.49, "bonded": "O to 1 Nb; Si to 2 Nb; Cl to 1 Si"}}, "at_the_top": {"bonds_to_the_slab_Å": {"O5–Nb(s)": [2.3], "Si6–Nb(s)": [2.53, 2.98], "Si6–Si(s)": [2.86], "Cl7–Si(s)": [2.31]}, "own_bonds_Å": {"C1–H2": 1.1, "C1–H3": 1.1, "C1–H4": 1.1, "C1–O5": 1.45, "O5–Si6": 1.7, "Si6–Cl7": 2.53, "Si6–Cl8": 2.09}, "bader_charge_e": -0.81, "bader_charges_e": {"C1": 0.44, "H2": 0.05, "H3": 0.03, "H4": 0.04, "O5": -1.38, "Si6": 1.42, "Cl7": -0.67, "Cl8": -0.74}, "work_function_eV": {"clean": 4.98, "with_it": 4.82}, "d_band_centre_of_the_bonded_atoms_when_clean_eV": 0.6, "largest_move_of_a_slab_atom_Å": 1.41, "wavenumbers_cm-1": "60i 60 81 93 128 135 159 182 191 215 249 267 403 508 641 984 1124 1150 1410 1422 1427 2932 3014 3041", "structure_Å": "C1 0.00 0.00 2.22; H2 -0.74 -0.02 3.03; H3 0.41 -1.00 2.06; H4 0.81 0.71 2.46; O5 -0.65 0.40 0.99; Si6 -1.89 1.55 0.83; Cl7 -3.41 0.01 2.14; Cl8 -1.60 2.84 2.45; Nb(s) 0.24 0.77 -1.10; Nb(s) -2.89 1.88 -1.47; Si(s) -3.55 -0.59 -0.09"}}, "notes_on_the_results": {"doubts": ["The top moves an atom of the slab by 1.41 Å, so it doesn't simply lie on the face as that was cut."]}, "run_times": ["a search for a fragment's poses with the learned potential PET-MAD (95 atoms): 584 s on 16 vCPUs (AMD EPYC).", "a search for a step's saddles with the learned potential PET-MAD (95 atoms): 701 s on 16 vCPUs (Intel Xeon).", "rev-vdW-DF2 search for a saddle and its ends in our DFT code, with the learned potential PET-MAD choosing the steps, 2 runs (95 atoms): 618 to 663 s each on 16 vCPUs (AMD EPYC, Intel Xeon).", "rev-vdW-DF2 relaxation of a slab in our DFT code (87 atoms): 33 s on 16 vCPUs (AMD EPYC).", "rev-vdW-DF2 single point on a slab in our DFT code, with a search for lower electronic states, 3 runs (87 to 95 atoms): 16 to 214 s each on 16 vCPUs (AMD EPYC).", "r²SCAN+rVV10 single point on a slab in our DFT code, with a search for lower electronic states, 2 runs (87 to 95 atoms): 89 to 389 s each on 16 vCPUs (AMD EPYC, Intel Xeon).", "optB88-vdW single point on a slab in our DFT code, with a search for lower electronic states, 2 runs (87 to 95 atoms): 48 to 164 s each on 16 vCPUs (AMD EPYC, Intel Xeon).", "RPBE single point on a slab in our DFT code, with a search for lower electronic states, 2 runs (87 to 95 atoms): 24 to 57 s each on 16 vCPUs (AMD EPYC, Intel Xeon).", "searches for saddles and their ends with a learned potential, and not DFT (95 atoms): 22 s on one shared H100.", "rev-vdW-DF2 force constants of an adsorbate by finite differences in our DFT code, 2 runs (95 atoms): 333 to 1,064 s each on 16 vCPUs (AMD EPYC, Intel Xeon)."]}